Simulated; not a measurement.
{"formula": "LiY(CN2)2", "space_group": "Pbcn", "property": "band gap", "method": {"name": "HSE06, without phonons or spin–orbit coupling, but for the values that name the coupling", "program": "dft"}, "notes": ["HSE06's band edges were sought on its k-mesh, at points where the ground state's bands lie at or near their edges, and where its own levels pointed to a narrower gap. So a place that symmetry doesn't fix is usually taken from those bands, and is only rough.", "Coordinates of k are in the reciprocal axes of the conventional cell."], "structure": {"cell": {"a": 9.826, "b": 7.037, "c": 6.069}, "sites": [["Li", "4c", 0, 0.0999, 0.25], ["Y", "4c", 0, 0.6398, 0.25], ["C", "8d", 0.2465, 0.1105, 0.5788], ["N", "8d", 0.1281, 0.3967, 0.0726], ["N", "8d", 0.1229, 0.1169, 0.5846]], "relaxed_in": "r²SCAN", "starting_structure": "a calculated one from the Materials Project"}, "values": {"band_gap_eV": 4.85, "gap_type": "indirect", "valence_top_at": "Γ", "conduction_bottom_at": "near k = (0, 0, 0.43)", "least_direct_gap_eV": 4.9, "least_direct_gap_at": "Γ", "band_gap_with_spin_orbit_eV": 4.85}, "ground_state": {"method": "r²SCAN", "program": "dft", "energy_above_hull_meV_per_atom": 15, "band_gap_eV": 4.03, "magnetic_order": "none"}, "notes_on_the_results": {"notes": ["Spin–orbit coupling doesn't change the gap in r²SCAN on this structure, and so is taken not to change HSE06's.", "The remaining notes are on the crystal's structure and ground state.", "An estimate puts this formula's other structure higher. It rests on a stored DFT result in the DFT code's r²SCAN+rVV10, shifted by a fit to the scale of the DFT code's r²SCAN. Only the shift depends on a structure that a learned potential relaxed."], "on_the_method": {"known_error": "In our tests on crystals other than halides to which it gave 4 to 6 eV, HSE06 missed 14 measured band gaps by 0.4 eV on average, nearly always too narrow, and 28 edges of absorption by as much, either way."}}, "run_times": {"this_property": ["HSE06 single point with band energies (32 atoms, 18 k-points, bands at 8 k-points): 27 s on 16 vCPUs (AMD EPYC).", "r²SCAN+SOC single point with band energies (32 atoms, 24 k-points, with a search for the band edges over many further k-points): 19 s on 16 vCPUs (AMD EPYC).", "Together these used 12 vCPU-minutes.", "Of these, the runs added for a study of the band edges with spin–orbit coupling (methods run: r²SCAN+SOC) used 5.1 vCPU-minutes.", "A calculation may also rest on runs that weren't added for it."]}}